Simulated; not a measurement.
{"formula": "La2AgZn7", "space_group": "P-4m2", "property": "electron–phonon coupling and superconductivity", "method": {"name": "An attempt at harmonic phonons and their coupling to the electrons by linear response in r²SCAN, without spin–orbit coupling", "program": "dft", "known_error": "In our tests, several metals that have been made had an imaginary phonon in PBEsol, and of the 48 that didn't, three had one in r²SCAN."}, "structure": {"cell": {"a": 4.417, "c": 10.118}, "sites": [["La", "2g", 0, 0.5, 0.2556], ["Ag", "1a", 0, 0, 0], ["Zn", "1b", 0.5, 0.5, 0], ["Zn", "1c", 0.5, 0.5, 0.5], ["Zn", "1d", 0, 0, 0.5], ["Zn", "2g", 0, 0.5, 0.6257], ["Zn", "2g", 0, 0.5, 0.8675]], "relaxed_in": "r²SCAN", "starting_structure": "a calculated one from the Alexandria database"}, "values": {"electron_phonon_coupling_lambda": null, "superconducting_temperature_K": null}, "ground_state": {"method": "r²SCAN", "program": "dft", "energy_above_hull_meV_per_atom": 24, "magnetic_order": "none"}, "notes_on_the_results": {"notes": ["No value is given. In r²SCAN it has an imaginary harmonic phonon, of 3.6i meV at q = (0.5, 0.5, 0) in the reciprocal axes of the cell that is given. The crystal may distort, or be held by its atoms' own motion, or the functional may be wrong. A mode this small can also come from too few k-points. Over the two modes of that frequency, Zn has 78% of the atoms' mean square displacement and La 13%. That displacement is 55% along c and 45% in the plane of a and b. Of the mean square motion between Zn and its nearest neighbours (Zn and Ag), 1% is along the bonds and the rest across them."]}, "run_times": {"this_property": ["r²SCAN single point, 2 runs (10 atoms): 20 s (75 k-points) and 41 s (432 k-points) on 4 vCPUs (Intel Xeon).", "r²SCAN relaxation (10 atoms, 196 k-points, 5 steps): 8 s on 16 vCPUs (AMD EPYC).", "r²SCAN DFPT electron–phonon coupling with its ground state, Boltzmann resistivity and Eliashberg equations, stopped early after an imaginary phonon (10 atoms, 216 k-points, 8-point q-mesh): 3.9 min on 60 vCPUs (Intel Xeon).", "Together these used 4.0 vCPU-hours."]}}